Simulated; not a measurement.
{"formula": "Ca11Mn2N10", "space_group": "Cm", "property": "infrared spectrum", "method": {"name": "r²SCAN, from the harmonic vibrations at Γ and the Born charges, with those charges from Berry phases, and with the electronic permittivity in HSE06", "program": "dft", "known_error": "In our tests of r²SCAN on 200 measured infrared and Raman lines of 41 crystals, half of the frequencies were within 1.6% and nine in ten within 7%, soft ones worst, but no intensity was compared with a measurement; none of those tests was on a magnet."}, "notes": ["In our tests HSE06's electronic permittivity was 5% below the measured one in MnO, and 7 to 25% below PBEsol+U's in four oxides.", "By symmetry, the optical modes are 36A′ + 30A″, seen in both Raman and infrared spectra.", "Only a few kinds of bond are examined in naming a mode's motion, so it may also stretch others.", "The lines are at their harmonic, transverse frequencies. Stability away from Γ wasn't calculated. Intensities are areas, averaged over directions and for a mole of the formula as it's written. A relative one has the largest as 100. Brackets give the direction of the field that is absorbed. Only the main shares of the kinetic energy are given.", "The remaining notes are on the crystal's structure and ground state.", "r²SCAN can choose the wrong magnetic order, or give one to a crystal that really has none."], "caution": "Some of these results are doubtful; see the notes after them.", "structure": {"cell": {"a": 6.327, "b": 10.416, "c": 12.293, "beta": 93.53}, "sites": [["Ca", "2a", 0, 0, 0], ["Ca", "2a", 0.2025, 0, 0.3627], ["Ca", "2a", 0.4202, 0, 0.6184], ["Ca", "4b", 0.017, 0.1951, 0.6103], ["Ca", "4b", 0.1007, 0.3066, 0.3794], ["Ca", "4b", 0.4097, 0.2154, 0.8655], ["Ca", "4b", 0.4544, 0.1965, 0.1186], ["Mn", "2a", 0.7884, 0, 0.2407], ["Mn", "2a", 0.8301, 0, 0.7476], ["N", "2a", 0.0878, 0, 0.7282], ["N", "2a", 0.5148, 0, 0.2555], ["N", "4b", 0.1637, 0.1965, 0.9957], ["N", "4b", 0.1873, 0.3577, 0.7296], ["N", "4b", 0.3073, 0.166, 0.494], ["N", "4b", 0.4088, 0.3575, 0.2641]], "relaxed_in": "r²SCAN", "starting_structure": "a calculated one from the Alexandria database"}, "values": {"infrared_active_lines": 66, "strongest_line_cm-1": 591, "its_intensity_km_per_mol": 3230, "total_intensity_km_per_mol": 25161, "highest_polar_longitudinal_frequency_cm-1": 886, "lines": [{"frequency_cm-1": 57, "symmetry": "A′ (⊥ b)", "relative_intensity": 2, "raman_active": true, "kinetic_energy": "Ca 79%"}, {"frequency_cm-1": 64, "symmetry": "A″ (∥ b)", "relative_intensity": 12, "raman_active": true, "kinetic_energy": "Ca 78%, N 20%"}, {"frequency_cm-1": 88, "symmetry": "A″ (∥ b)", "relative_intensity": 0, "raman_active": true, "kinetic_energy": "Ca 54%, Mn 29%, N 17%"}, {"frequency_cm-1": 91, "symmetry": "A′ (⊥ b)", "relative_intensity": 0, "raman_active": true, "kinetic_energy": "Ca 49%, Mn 28%, N 23%"}, {"frequency_cm-1": 116, "symmetry": "A′ (⊥ b)", "relative_intensity": 3, "raman_active": true, "kinetic_energy": "Ca 86%"}, {"frequency_cm-1": 125, "symmetry": "A″ (∥ b)", "relative_intensity": 6, "raman_active": true, "kinetic_energy": "Ca 83%, N 17%"}, {"frequency_cm-1": 141, "symmetry": "A′ (⊥ b)", "relative_intensity": 4, "raman_active": true, "kinetic_energy": "Ca 82%"}, {"frequency_cm-1": 151, "symmetry": "A′ (⊥ b)", "relative_intensity": 0, "raman_active": true, "kinetic_energy": "Ca 90%"}, {"frequency_cm-1": 155, "symmetry": "A″ (∥ b)", "relative_intensity": 4, "raman_active": true, "kinetic_energy": "Ca 56%, Mn 26%, N 18%"}, {"frequency_cm-1": 163, "symmetry": "A′ (⊥ b)", "relative_intensity": 4, "raman_active": true, "kinetic_energy": "Ca 73%"}, {"frequency_cm-1": 164, "symmetry": "A′ (⊥ b)", "relative_intensity": 0, "raman_active": true, "kinetic_energy": "Ca 77%"}, {"frequency_cm-1": 168, "symmetry": "A′ (⊥ b)", "relative_intensity": 1, "raman_active": true, "kinetic_energy": "Ca 45%, Mn 39%, N 16%"}, {"frequency_cm-1": 170, "symmetry": "A′ (⊥ b)", "relative_intensity": 7, "raman_active": true, "kinetic_energy": "Ca 77%, Mn 18%"}, {"frequency_cm-1": 181, "symmetry": "A″ (∥ b)", "relative_intensity": 8, "raman_active": true, "kinetic_energy": "Ca 77%"}, {"frequency_cm-1": 183, "symmetry": "A″ (∥ b)", "relative_intensity": 0, "raman_active": true, "kinetic_energy": "Ca 91%"}, {"frequency_cm-1": 185, "symmetry": "A′ (⊥ b)", "relative_intensity": 1, "raman_active": true, "kinetic_energy": "Ca 79%"}, {"frequency_cm-1": 189, "symmetry": "A″ (∥ b)", "relative_intensity": 6, "raman_active": true, "kinetic_energy": "Ca 73%, N 19%"}, {"frequency_cm-1": 191, "symmetry": "A′ (⊥ b)", "relative_intensity": 2, "raman_active": true, "kinetic_energy": "Ca 83%"}, {"frequency_cm-1": 194, "symmetry": "A′ (⊥ b)", "relative_intensity": 0, "raman_active": true, "kinetic_energy": "Ca 93%"}, {"frequency_cm-1": 203, "symmetry": "A′ (⊥ b)", "relative_intensity": 0, "raman_active": true, "kinetic_energy": "Ca 91%"}, {"frequency_cm-1": 206, "symmetry": "A′ (⊥ b)", "relative_intensity": 6, "raman_active": true, "kinetic_energy": "Ca 73%"}, {"frequency_cm-1": 208, "symmetry": "A″ (∥ b)", "relative_intensity": 0, "raman_active": true, "kinetic_energy": "Ca 66%, N 27%"}, {"frequency_cm-1": 211, "symmetry": "A′ (⊥ b)", "relative_intensity": 0, "raman_active": true, "kinetic_energy": "Ca 82%"}, {"frequency_cm-1": 218, "symmetry": "A″ (∥ b)", "relative_intensity": 21, "raman_active": true, "kinetic_energy": "N 49%, Ca 46%"}, {"frequency_cm-1": 222, "symmetry": "A″ (∥ b)", "relative_intensity": 0, "raman_active": true, "kinetic_energy": "Ca 72%, N 26%"}, {"frequency_cm-1": 228, "symmetry": "A″ (∥ b)", "relative_intensity": 4, "raman_active": true, "kinetic_energy": "Ca 61%, N 38%"}, {"frequency_cm-1": 231, "symmetry": "A′ (⊥ b)", "relative_intensity": 2, "raman_active": true, "kinetic_energy": "N 64%, Ca 25%", "motion": "turns MnN₃ groups"}, {"frequency_cm-1": 242, "symmetry": "A′ (⊥ b)", "relative_intensity": 19, "raman_active": true, "kinetic_energy": "Ca 50%, Mn 33%, N 17%"}, {"frequency_cm-1": 246, "symmetry": "A′ (⊥ b)", "relative_intensity": 0, "raman_active": true, "kinetic_energy": "N 75%, Ca 20%", "motion": "turns MnN₃ groups"}, {"frequency_cm-1": 250, "symmetry": "A″ (∥ b)", "relative_intensity": 26, "raman_active": true, "kinetic_energy": "Ca 50%, N 48%"}, {"frequency_cm-1": 253, "symmetry": "A″ (∥ b)", "relative_intensity": 3, "raman_active": true, "kinetic_energy": "Ca 64%, N 36%"}, {"frequency_cm-1": 265, "symmetry": "A″ (∥ b)", "relative_intensity": 7, "raman_active": true, "kinetic_energy": "N 51%, Ca 47%"}, {"frequency_cm-1": 266, "symmetry": "A″ (∥ b)", "relative_intensity": 0, "raman_active": true, "kinetic_energy": "Ca 55%, N 45%"}, {"frequency_cm-1": 280, "symmetry": "A″ (∥ b)", "relative_intensity": 0, "raman_active": true, "kinetic_energy": "Ca 60%, N 38%"}, {"frequency_cm-1": 283, "symmetry": "A′ (⊥ b)", "relative_intensity": 13, "raman_active": true, "kinetic_energy": "Ca 85%"}, {"frequency_cm-1": 285, "symmetry": "A′ (⊥ b)", "relative_intensity": 4, "raman_active": true, "kinetic_energy": "Ca 62%, N 23%, Mn 15%"}, {"frequency_cm-1": 287, "symmetry": "A″ (∥ b)", "relative_intensity": 0, "raman_active": true, "kinetic_energy": "Ca 71%, N 28%"}, {"frequency_cm-1": 293, "symmetry": "A″ (∥ b)", "relative_intensity": 0, "raman_active": true, "kinetic_energy": "Ca 64%, N 35%"}, {"frequency_cm-1": 294, "symmetry": "A′ (⊥ b)", "relative_intensity": 4, "raman_active": true, "kinetic_energy": "Ca 51%, N 31%, Mn 19%"}, {"frequency_cm-1": 302, "symmetry": "A″ (∥ b)", "relative_intensity": 2, "raman_active": true, "kinetic_energy": "Ca 81%, N 18%"}, {"frequency_cm-1": 304, "symmetry": "A′ (⊥ b)", "relative_intensity": 22, "raman_active": true, "kinetic_energy": "N 58%, Ca 27%", "motion": "bends MnN₃ groups"}, {"frequency_cm-1": 322, "symmetry": "A″ (∥ b)", "relative_intensity": 4, "raman_active": true, "kinetic_energy": "Ca 88%"}, {"frequency_cm-1": 325, "symmetry": "A′ (⊥ b)", "relative_intensity": 1, "raman_active": true, "kinetic_energy": "Ca 83%, N 16%"}, {"frequency_cm-1": 348, "symmetry": "A″ (∥ b)", "relative_intensity": 62, "raman_active": true, "kinetic_energy": "N 63%, Ca 23%"}, {"frequency_cm-1": 362, "symmetry": "A″ (∥ b)", "relative_intensity": 4, "raman_active": true, "kinetic_energy": "N 77%"}, {"frequency_cm-1": 366, "symmetry": "A′ (⊥ b)", "relative_intensity": 15, "raman_active": true, "kinetic_energy": "N 60%, Ca 38%"}, {"frequency_cm-1": 368, "symmetry": "A′ (⊥ b)", "relative_intensity": 35, "raman_active": true, "kinetic_energy": "N 75%, Ca 23%"}, {"frequency_cm-1": 373, "symmetry": "A″ (∥ b)", "relative_intensity": 21, "raman_active": true, "kinetic_energy": "N 85%"}, {"frequency_cm-1": 374, "symmetry": "A″ (∥ b)", "relative_intensity": 26, "raman_active": true, "kinetic_energy": "N 82%, Ca 18%"}, {"frequency_cm-1": 376, "symmetry": "A′ (⊥ b)", "relative_intensity": 19, "raman_active": true, "kinetic_energy": "N 91%"}, {"frequency_cm-1": 384, "symmetry": "A′ (⊥ b)", "relative_intensity": 0, "raman_active": true, "kinetic_energy": "N 90%", "motion": "bends MnN₃ groups"}, {"frequency_cm-1": 384, "symmetry": "A″ (∥ b)", "relative_intensity": 0, "raman_active": true, "kinetic_energy": "N 85%"}, {"frequency_cm-1": 391, "symmetry": "A″ (∥ b)", "relative_intensity": 2, "raman_active": true, "kinetic_energy": "N 81%"}, {"frequency_cm-1": 404, "symmetry": "A′ (⊥ b)", "relative_intensity": 6, "raman_active": true, "kinetic_energy": "N 87%", "motion": "bends MnN₃ groups"}, {"frequency_cm-1": 437, "symmetry": "A″ (∥ b)", "relative_intensity": 2, "raman_active": true, "kinetic_energy": "N 93%"}, {"frequency_cm-1": 448, "symmetry": "A′ (⊥ b)", "relative_intensity": 34, "raman_active": true, "kinetic_energy": "N 90%"}, {"frequency_cm-1": 454, "symmetry": "A′ (⊥ b)", "relative_intensity": 11, "raman_active": true, "kinetic_energy": "N 93%"}, {"frequency_cm-1": 483, "symmetry": "A′ (⊥ b)", "relative_intensity": 67, "raman_active": true, "kinetic_energy": "N 94%"}, {"frequency_cm-1": 515, "symmetry": "A″ (∥ b)", "relative_intensity": 0, "raman_active": true, "kinetic_energy": "N 96%"}, {"frequency_cm-1": 550, "symmetry": "A′ (⊥ b)", "relative_intensity": 0, "raman_active": true, "kinetic_energy": "N 85%, Ca 15%"}, {"frequency_cm-1": 591, "symmetry": "A″ (∥ b)", "relative_intensity": 100, "raman_active": true, "kinetic_energy": "N 85%", "motion": "stretches Mn–N antisymmetrically"}, {"frequency_cm-1": 729, "symmetry": "A″ (∥ b)", "relative_intensity": 89, "raman_active": true, "kinetic_energy": "N 78%, Mn 22%", "motion": "stretches Mn–N antisymmetrically"}, {"frequency_cm-1": 750, "symmetry": "A′ (⊥ b)", "relative_intensity": 33, "raman_active": true, "kinetic_energy": "N 75%, Mn 25%", "motion": "stretches Mn–N antisymmetrically"}, {"frequency_cm-1": 785, "symmetry": "A′ (⊥ b)", "relative_intensity": 25, "raman_active": true, "kinetic_energy": "N 85%", "motion": "stretches Mn–N"}, {"frequency_cm-1": 857, "symmetry": "A′ (⊥ b)", "relative_intensity": 3, "raman_active": true, "kinetic_energy": "N 94%", "motion": "stretches Mn–N"}, {"frequency_cm-1": 863, "symmetry": "A′ (⊥ b)", "relative_intensity": 27, "raman_active": true, "kinetic_energy": "N 83%, Mn 17%", "motion": "stretches Mn–N"}]}, "ground_state": {"method": "r²SCAN", "program": "dft", "energy_above_hull_meV_per_atom": 79, "magnetic_order": "ferromagnetic", "kind_of_order_is_decided_in_this_method": false}, "notes_on_the_results": {"notes": ["Those differ slightly, which adds to the error of any difference between the runs, and can by itself fail a check.", "The second strongest line, at 729 cm⁻¹, is 89% as strong as the strongest, so a small error could make them change places.", "The Born charges, as means over directions and each element's atoms, are 2.15 for Ca, 1.84 for Mn and −2.74 for N. A line's dipole needn't follow from the mean Born charges, since their principal values run from 1.42 to 2.89 for Ca, from −2.42 to 6.77 for Mn and from −5.83 to −0.70 for N.", "The remaining notes are on the crystal's structure and ground state.", "The magnetic order is undecided, since the lowest states are too close to rank with confidence.", "Without a U, the gap in r²SCAN of a compound with moments on an open d shell can be several times too narrow."]}, "run_times": {"this_property": ["r²SCAN finite-difference Γ-point phonons with their ground state (23 atoms, 108 k-points, spin-polarised): 26 min on 16 vCPUs (AMD EPYC).", "r²SCAN single point with Berry-phase polarisation, 77 runs (23 atoms, 108 k-points, spin-polarised): 20 to 50 s each on 16 vCPUs (AMD EPYC), summing to 43 min.", "HSE06 single point (23 atoms, 24 k-points, spin-polarised): 72 s on 16 vCPUs (AMD EPYC).", "HSE06 DFPT permittivity and Born charges with their ground state (23 atoms, 24 k-points, further k-points of its own for the field's response, spin-polarised): 8.2 min on 32 vCPUs (AMD EPYC).", "r²SCAN finite-difference Γ-point phonons with their ground state (23 atoms, 384 k-points, spin-polarised): 2.6 h on 16 vCPUs (AMD EPYC).", "Together these used 66 vCPU-hours."]}}